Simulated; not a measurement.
{"series": "the reactions of one O vacancy (at O102, a vacancy of O) in a stack of amorphous HfO₂ on amorphous InGaZn₄O₇, by the reagent", "what_changes": "the reagent", "about": "These values are gathered from the members' own records, and the series may have further members that aren't given here. A pair of members is compared in the methods that have both. The methods disagree on it if two put it in opposite orders, each by more than any stated margin, and it's otherwise too close to tell if one is within that margin. Signs are counted likewise. A percentage is null where the mean size is within the margin. Agreement between methods doesn't show that they're right.", "quantities": [{"quantity": "the barrier from the start, in eV", "methods_and_checks": [{"for": ["H that leaves", "a proton that strips its H"], "about": "Plane-wave PAW DFT, with waves that fade out about a cutoff of 510 eV and end at 561, the one k-point (¼, ¼, ¼) and 0.01 eV of Gaussian smearing. A learned potential proposed each route, and r²SCAN and HSE06 each relaxed its ends and its elastic band, unless a member's note says otherwise. The other hybrids are single points on HSE06's path, and the other functionals on r²SCAN's. Each member has its own lowest route, so the partner atoms can differ, as well as what the series changes. A route has a start and an end. Each is this route's own local minimum, with the reactants or the products side by side, and their lowest form can lie well under it. Against 10 measured activation energies of H₂'s reaction with dangling bonds and of the H's loss, with zero-point terms, HSE06 was 0.35 eV off on average (16% of their size). That missed our marks, but beat predicting no change between like cases. The others' mean misses were: HISS 0.36 eV (17%), r²SCAN 0.39 eV (18%). At the Si and Ge of a channel, its barriers counted from H₂ in the gas were on average 0.33 eV too low (21%), and its energies to free an H atom 0.48 eV too high (18%). Some of the measured barriers count from H₂ dissolved in the oxide, which could move that first error by 0.1 eV (6%) either way. Those are all in Si, SiGe, SiC or SiO₂, and no other material's, passivant's or step's energy was checked."}, {"for": ["H₂"], "about": "Plane-wave PAW DFT, with waves that fade out about a cutoff of 510 eV and end at 561, the one k-point (¼, ¼, ¼) and 0.01 eV of Gaussian smearing. A learned potential proposed each route, and r²SCAN and HSE06 each relaxed its ends and its elastic band, unless a member's note says otherwise. The other hybrids are single points on HSE06's path, and the other functionals on r²SCAN's. Each member has its own lowest route, so the partner atoms can differ, as well as what the series changes. A route has a start and an end. Each is this route's own local minimum, with the reactants or the products side by side, and their lowest form can lie well under it. A site alone was relaxed once from the clean stack's structure, with no search for lower forms. Against 10 measured activation energies of H₂'s reaction with dangling bonds and of the H's loss, with zero-point terms, HSE06 was 0.35 eV off on average (16% of their size). That missed our marks, but beat predicting no change between like cases. The others' mean misses were: HISS 0.36 eV (17%), r²SCAN 0.39 eV (18%). At the Si and Ge of a channel, its barriers counted from H₂ in the gas were on average 0.33 eV too low (21%), and its energies to free an H atom 0.48 eV too high (18%). Some of the measured barriers count from H₂ dissolved in the oxide, which could move that first error by 0.1 eV (6%) either way. Those are all in Si, SiGe, SiC or SiO₂, and no other material's, passivant's or step's energy was checked."}], "members": [{"member": "H that leaves", "note": "The step is H in the O vacancy → the vacancy + H on a nearby anion, in a cell of charge +1. In HSE06 and r²SCAN the program warned that an end may lie above its minimum, which would make the barrier from it too low. In HSE06 and r²SCAN the path dips at least 0.06 eV under its start on that side of the top, so the barrier from that dip is higher. In r²SCAN another route's end, with the products placed otherwise, lies 0.31 eV under this one's, so the barrier from there is that much higher. The two paths differ in whether Zn59–O122 changes, so some of the functionals' spread may come from that.", "HSE06": 1.25, "HISS": 1.39, "r²SCAN": 1.27}, {"member": "H₂", "note": "The step is the O vacancy + H₂ → 2 H on its cations.", "HISS": 0.88, "r²SCAN": 0.8, "r²SCAN+rVV10": 0.81, "RPBE": 0.88}, {"member": "a proton that strips its H", "note": "The step is H in the O vacancy + H on a nearby anion → the vacancy + H₂, in a cell of charge +2. The two paths differ in whether Ga3–O67 changes, so some of the functionals' spread may come from that.", "HSE06": 1.76, "HISS": 1.81, "r²SCAN": 1.65}]}, {"quantity": "the reverse barrier, in eV", "methods_and_checks": [{"for": ["H that leaves", "a proton that strips its H"], "about": "Plane-wave PAW DFT, with waves that fade out about a cutoff of 510 eV and end at 561, the one k-point (¼, ¼, ¼) and 0.01 eV of Gaussian smearing. A learned potential proposed each route, and r²SCAN and HSE06 each relaxed its ends and its elastic band, unless a member's note says otherwise. The other hybrids are single points on HSE06's path, and the other functionals on r²SCAN's. Each member has its own lowest route, so the partner atoms can differ, as well as what the series changes. A route has a start and an end. Each is this route's own local minimum, with the reactants or the products side by side, and their lowest form can lie well under it. Against 10 measured activation energies of H₂'s reaction with dangling bonds and of the H's loss, with zero-point terms, HSE06 was 0.35 eV off on average (16% of their size). That missed our marks, but beat predicting no change between like cases. The others' mean misses were: HISS 0.36 eV (17%), r²SCAN 0.39 eV (18%). At the Si and Ge of a channel, its barriers counted from H₂ in the gas were on average 0.33 eV too low (21%), and its energies to free an H atom 0.48 eV too high (18%). Some of the measured barriers count from H₂ dissolved in the oxide, which could move that first error by 0.1 eV (6%) either way. Those are all in Si, SiGe, SiC or SiO₂, and no other material's, passivant's or step's energy was checked."}, {"for": ["H₂"], "about": "Plane-wave PAW DFT, with waves that fade out about a cutoff of 510 eV and end at 561, the one k-point (¼, ¼, ¼) and 0.01 eV of Gaussian smearing. A learned potential proposed each route, and r²SCAN and HSE06 each relaxed its ends and its elastic band, unless a member's note says otherwise. The other hybrids are single points on HSE06's path, and the other functionals on r²SCAN's. Each member has its own lowest route, so the partner atoms can differ, as well as what the series changes. A route has a start and an end. Each is this route's own local minimum, with the reactants or the products side by side, and their lowest form can lie well under it. A site alone was relaxed once from the clean stack's structure, with no search for lower forms. Against 10 measured activation energies of H₂'s reaction with dangling bonds and of the H's loss, with zero-point terms, HSE06 was 0.35 eV off on average (16% of their size). That missed our marks, but beat predicting no change between like cases. The others' mean misses were: HISS 0.36 eV (17%), r²SCAN 0.39 eV (18%). At the Si and Ge of a channel, its barriers counted from H₂ in the gas were on average 0.33 eV too low (21%), and its energies to free an H atom 0.48 eV too high (18%). Some of the measured barriers count from H₂ dissolved in the oxide, which could move that first error by 0.1 eV (6%) either way. Those are all in Si, SiGe, SiC or SiO₂, and no other material's, passivant's or step's energy was checked."}], "members": [{"member": "H that leaves", "note": "The step is H in the O vacancy → the vacancy + H on a nearby anion, in a cell of charge +1. In HSE06 and r²SCAN the program warned that an end may lie above its minimum, which would make the barrier from it too low. In HSE06 and r²SCAN the path dips at least 0.06 eV under its start on that side of the top, so the barrier from that dip is higher. In r²SCAN another route's end, with the products placed otherwise, lies 0.31 eV under this one's, so the barrier from there is that much higher. The two paths differ in whether Zn59–O122 changes, so some of the functionals' spread may come from that.", "HSE06": 1.03, "HISS": 1.02, "r²SCAN": 0.91}, {"member": "H₂", "note": "The step is the O vacancy + H₂ → 2 H on its cations.", "HSE06": 1.41, "HISS": 1.66, "r²SCAN": 1.29, "r²SCAN+rVV10": 1.27, "RPBE": 0.98}, {"member": "a proton that strips its H", "note": "The step is H in the O vacancy + H on a nearby anion → the vacancy + H₂, in a cell of charge +2. The two paths differ in whether Ga3–O67 changes, so some of the functionals' spread may come from that.", "r²SCAN": 0.9}]}, {"quantity": "the reaction energy, in eV", "methods_and_checks": [{"for": ["H that leaves", "a proton that strips its H"], "about": "Plane-wave PAW DFT, with waves that fade out about a cutoff of 510 eV and end at 561, the one k-point (¼, ¼, ¼) and 0.01 eV of Gaussian smearing. A learned potential proposed each route, and r²SCAN and HSE06 each relaxed its ends and its elastic band, unless a member's note says otherwise. The other hybrids are single points on HSE06's path, and the other functionals on r²SCAN's. Each member has its own lowest route, so the partner atoms can differ, as well as what the series changes. A route has a start and an end. Each is this route's own local minimum, with the reactants or the products side by side, and their lowest form can lie well under it. Against 10 measured activation energies of H₂'s reaction with dangling bonds and of the H's loss, with zero-point terms, HSE06 was 0.35 eV off on average (16% of their size). That missed our marks, but beat predicting no change between like cases. The others' mean misses were: HISS 0.36 eV (17%), r²SCAN 0.39 eV (18%). At the Si and Ge of a channel, its barriers counted from H₂ in the gas were on average 0.33 eV too low (21%), and its energies to free an H atom 0.48 eV too high (18%). Some of the measured barriers count from H₂ dissolved in the oxide, which could move that first error by 0.1 eV (6%) either way. Those are all in Si, SiGe, SiC or SiO₂, and no other material's, passivant's or step's energy was checked."}, {"for": ["H₂"], "about": "Plane-wave PAW DFT, with waves that fade out about a cutoff of 510 eV and end at 561, the one k-point (¼, ¼, ¼) and 0.01 eV of Gaussian smearing. A learned potential proposed each route, and r²SCAN and HSE06 each relaxed its ends and its elastic band, unless a member's note says otherwise. The other hybrids are single points on HSE06's path, and the other functionals on r²SCAN's. Each member has its own lowest route, so the partner atoms can differ, as well as what the series changes. A route has a start and an end. Each is this route's own local minimum, with the reactants or the products side by side, and their lowest form can lie well under it. A site alone was relaxed once from the clean stack's structure, with no search for lower forms. Against 10 measured activation energies of H₂'s reaction with dangling bonds and of the H's loss, with zero-point terms, HSE06 was 0.35 eV off on average (16% of their size). That missed our marks, but beat predicting no change between like cases. The others' mean misses were: HISS 0.36 eV (17%), r²SCAN 0.39 eV (18%). At the Si and Ge of a channel, its barriers counted from H₂ in the gas were on average 0.33 eV too low (21%), and its energies to free an H atom 0.48 eV too high (18%). Some of the measured barriers count from H₂ dissolved in the oxide, which could move that first error by 0.1 eV (6%) either way. Those are all in Si, SiGe, SiC or SiO₂, and no other material's, passivant's or step's energy was checked."}], "members": [{"member": "H that leaves", "note": "The step is H in the O vacancy → the vacancy + H on a nearby anion, in a cell of charge +1. In HSE06 and r²SCAN the program warned that an end may lie above its minimum, which would make the barrier from it too low. In HSE06 and r²SCAN the path dips at least 0.06 eV under its start on that side of the top, so the barrier from that dip is higher. In r²SCAN another route's end, with the products placed otherwise, lies 0.31 eV under this one's, so the barrier from there is that much higher. The two paths differ in whether Zn59–O122 changes, so some of the functionals' spread may come from that.", "HSE06": 0.22, "HISS": 0.37, "r²SCAN": 0.36}, {"member": "H₂", "note": "The step is the O vacancy + H₂ → 2 H on its cations.", "HSE06": -0.56, "HISS": -0.78, "r²SCAN": -0.5, "r²SCAN+rVV10": -0.46, "RPBE": -0.1}, {"member": "a proton that strips its H", "note": "The step is H in the O vacancy + H on a nearby anion → the vacancy + H₂, in a cell of charge +2. The two paths differ in whether Ga3–O67 changes, so some of the functionals' spread may come from that.", "HSE06": 0.88, "HISS": 0.96, "r²SCAN": 0.74}], "agreement": {"margin": 0.05, "all methods": {"on_each_member's_sign": {"agree": 3, "disagree": 0}, "on_each_pair's_order": {"agree": 3, "disagree": 0}}, "HISS against HSE06": {"on_each_member's_sign": {"agree": 3, "disagree": 0}, "on_each_pair's_order": {"agree": 3, "disagree": 0}, "mean_difference": 0.00333, "mean_absolute_difference_as_percent_of_the_mean_size": 27.1, "mean_absolute_difference_in_changes_between_members_as_percent_of_their_mean_size": 25.7}, "r²SCAN against HSE06": {"on_each_member's_sign": {"agree": 3, "disagree": 0}, "on_each_pair's_order": {"agree": 3, "disagree": 0}, "mean_difference": 0.02, "mean_absolute_difference_as_percent_of_the_mean_size": 20.5, "mean_absolute_difference_in_changes_between_members_as_percent_of_their_mean_size": 19.4}}}]}